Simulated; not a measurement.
{"formula": "Ni2TiSn", "space_group": "Fm-3m", "property": "relaxed structure and ground state", "method": {"name": "PBE", "program": "VASP 6.6.1", "in_general": "The crystal is relaxed with density functional theory in VASP, a plane-wave PAW code, using PBE, a GGA functional, with spin. DFT starts from a learned potential's guess (PET-MAD or PET-OMat) where that lies near the starting structure, and from the starting structure too where the guess goes far. A few collinear magnetic orders are tried wherever a moment survives, and the relaxation keeps the starting symmetry unless such an order lowers it. All this is at 0 K, for perfectly ordered crystals, without zero-point energy, spin–orbit coupling, a Hubbard U or long-range dispersion forces. VASP gives the energies, forces and stresses, and our own optimiser moves the atoms and the cell, with the stress corrected for the finite cutoff."}, "structure": {"cell": {"a": 6.127}, "sites": [["Ni", "8c", 0.25, 0.25, 0.25], ["Ti", "4a", 0, 0, 0], ["Sn", "4b", 0.5, 0.5, 0.5]], "relaxed_in": "PBE", "starting_structure": "a measured one from the Crystallography Open Database", "before_relaxation": {"space_group": "Fm-3m", "cell": {"a": 6.089}, "sites": [["Ni", "8c", 0.25, 0.25, 0.25], ["Ti", "4a", 0, 0, 0], ["Sn", "4b", 0.5, 0.5, 0.5]]}}, "values": {"volume_Å3_per_atom": 14.38, "density_g_per_cm3": 8.2, "formation_energy_eV_per_atom": -0.431, "band_gap_eV": 0.0, "magnetic_order": "none"}, "measured": ["Measured at an unlisted temperature: a = 6.089 Å (Jeitschko, Metallurgical Transactions 1, 3159, 1970; COD 1538588). The relaxed volume is 1.9% larger."], "notes_on_the_results": {"notes": ["Relaxed Ni₂TiSn: space group Fm-3m, 4 atoms in the primitive cell, 14.38 Å³ per atom, 8.20 g/cm³", "Neighbours: Ni has 4 Ti at 2.65 Å, 4 Sn at 2.65 Å and 6 Ni at 3.06 Å. Ti has 8 Ni at 2.65 Å and 6 Sn at 3.06 Å. Sn has 8 Ni at 2.65 Å and 6 Ti at 3.06 Å.", "Formation energy: −0.431 eV per atom, from ferromagnetic fcc Ni (space group Fm-3m), hcp Ti (space group P6_3/mmc) and grey Sn (space group Fd-3m).", "Magnetism: no moments. No lower state came from starting with parallel spins.", "Band gap (PBE): none, so it is a metal. The density of states at the Fermi level, averaged over about 0.1 eV, is 0.65 per eV per atom."]}, "run_times": {"this_calculation": ["VASP, PBE single point, 3 runs (4 atoms, light settings): from 16 s (432 k-points) to 23 s (432 k-points, spin-polarised) on 16 vCPUs, summing to 56 s.", "The learned potential PET-OMat, finite-difference Hessian to precondition DFT's relaxation, 2 runs (4 atoms): 7 to 9 s each on 4 vCPUs (Intel Xeon).", "VASP, PBE relaxation, 2 runs (4 atoms): 21 s (12×12×12 k-mesh, 1 step) and 22 s (7×7×7 k-mesh, 2 steps) on 16 vCPUs (AMD EPYC).", "VASP, PBE single point with band energies (4 atoms, 9×9×9 k-mesh, bands at 72 k-points): 25 s on 16 vCPUs (AMD EPYC).", "Together these used 34 vCPU-minutes."]}}